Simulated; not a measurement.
{"subject": "Diffusion of N as an interstitial along the coincidence interface of NiAl(110) with O-terminated α-quartz SiO2(0001)", "series": ["Interstitials diffusing along the coincidence interface of NiAl(110) with O-terminated α-quartz SiO2(0001), in which the moving element changes", "Diffusion of N as an interstitial along interfaces of NiAl (CsCl type), in which the liner or cap changes"], "method": "Plane-wave PAW r²SCAN, at a cutoff of 540 eV, with no spin–orbit coupling, zero-point energy, tunnelling or entropy. The periodic cell has 320 sites and one defect, 8.6 Å from its images. Its size is fixed, as are the atoms at its second interface, 12.1 Å away through the NiAl and 10.9 Å on the other side. The perfect crystal's cell has 128 sites, and meshes that are about as dense. A learned potential proposed the defect's forms and the hops between them, some of several atoms at once, from 4.5 Å into the NiAl, where heights are negative, to 1.0 Å beyond the interface. The guest wasn't tried on the sites of the SiO2 or inside that, where it may lie lower. An optimiser of ours then relaxed on r²SCAN's forces the forms that might be lowest, and the forms and saddles of the lowest routes, aiming at 0.03 eV/Å, on 2 k-points and with a Gaussian smearing of 0.25 eV. Those runs had no spin. For some lesser hop it found only a path that stays under the route's top, and no saddle. Hops in which atoms pass from site to site in a ring round the cell, or that take an antisite about half its width from the rest of the defect, were left out. Each relaxed hop was traced from end to end, in steps that move no atom by more than about 1 Å, so a short one may have no points but its ends and its top. No frequencies were calculated. Each energy is a single point on 14 k-points, with a search for lower electronic states, extrapolated from a smearing of 0.15 eV. There the program solves a few k-points and interpolates to the rest, and the search's trials take a coarser mesh. The other methods are such single points on r²SCAN's deciding structures, on 14 k-points, scaled to their own volume of NiAl: PBEsol (510 eV, lengths × 0.9993) and RPBE (510 eV, lengths × 1.0186). Lengths, charges and moments are r²SCAN's. A route is a chain of hops that carries N on without end, at least partly along the named direction, and its migration barrier is its highest point over that defect's lowest form. Each migration barrier counts from the lowest state in its own cell, so where the interface binds the mover it can have a higher one than the crystal and still carry more.", "known_errors": "In random cases without a gap, a second search, twice as hard and on another potential, changed the easiest direction's value by 0.03 eV on average (2% of the mean value), and by over 0.1 eV in 4 of 32, and the other direction's by 0.02 eV on average (1% of the mean value), and by over 0.1 eV in 3 of 32. In tests, mostly of metals' grain boundaries, a new search in a cell of about twice the area changed the easiest direction's value by 0.15 eV on average (8% of the mean value), and by over 0.1 eV in 7 of 12, and the other direction's by 0.13 eV on average (6% of the mean value), and by over 0.1 eV in 3 of 11. One ordered boundary or interface at 0 K isn't a real one, which is more disordered and has many routes.", "lab_check": "This sort missed its lab check, of activation energies along wires' interfaces. Differences between liners or caps were off by 0.39 eV, or 128% of their measured size. Real liners and caps are often amorphous, and ours are crystals.", "clean_interface": {"method": "r²SCAN", "surface_cells_of_wire_and_partner": [15, 8], "angle_between_their_shortest_lattice_vectors_deg": 30.0, "wire_strain_percent": 0, "partner_principal_strains_percent": [2.9, 0.8], "wire_thickness_A": 12.1, "partner_thickness_A": 10.9, "wire_atoms_in_a_full_layer": 30, "wire_atoms_added_at_the_interface": 4, "wires_outer_layers": [{"atoms": 5, "spacing_from_the_partners_first_layer_A": 0.46}, {"atoms": 29, "spacing_from_the_partners_first_layer_A": 2.39}], "pairs_across_the_interface": {"Al-O": {"shortest_A": 1.72, "within_2.24_A": {"pairs_per_nm2": 14.4, "mean_A": 1.88}}, "Al-Si": {"shortest_A": 2.82}, "Ni-O": {"shortest_A": 2.18, "within_2.28_A": {"pairs_per_nm2": 1.1, "mean_A": 2.21}}, "Ni-Si": {"shortest_A": 3.21}}, "work_of_separation_J_m2": 5.68, "parted_face": "The faces keep the interface's own arrangement or number of atoms, so they aren't both perfect.", "work_of_adhesion_against_a_perfect_face_J_m2": 5.0, "work_of_parting_one_layer_within_the_wire_J_m2": 3.37, "bonds_that_the_partners_bare_face_formed_A": {"O-O": [1.44, 1.61, 1.61, 1.61, 1.61, 1.62, 1.62]}, "partner": "Every layer of it has distorted, by 0.31 to 1.19 Å.", "found_by": "learned potentials' searches over translations and the number of the wire's formula units, with the lowest forms relaxed in r²SCAN. The orientation and termination were chosen, and the interface was kept sharp.", "antisites": "The clean interface already has Ni on sites of the crystal's Al (1.3 to 1.6 Å from the plane). Sites here are named by their atoms in the clean cell. So a guest or vacancy in such an atom's place is really on the other sublattice, and its binding includes that antisite's removal, while the other element in its place restores the crystal's order."}, "doubts": ["Some of these results are doubtful; see the notes after them."], "in_the_perfect_crystal": [{"defect": "N as an interstitial", "searched": {"PET-MAD": {"starts": 23, "forms": 2, "paths": 15}, "r²SCAN": {"forms": 2, "paths": 1}}, "forms": [{"form": "A", "N": {"neighbours_A": {"Ni": [1.85, 1.85], "Al": [1.98, 1.98, 1.98, 1.98]}, "next_atom_beyond_those_A": 3.24, "Voronoi_volume_A3": 7.3, "Bader_charge_e": -2.29}, "over_the_lowest_form_eV": {"r²SCAN": 0.0}}, {"form": "B", "N": {"neighbours_A": {"Al": [1.79, 1.79], "Ni": [2.0, 2.0, 2.0, 2.01]}, "next_atom_beyond_those_A": 3.24, "Voronoi_volume_A3": 7.2}, "over_the_lowest_form_eV": {"r²SCAN": 0.16}}], "main_hops": [{"hop": 1, "between_forms": ["A", "B"], "atoms_that_move_A": [["N", 1.43]], "N_at_the_top": {"neighbours_A": {"Al": [1.81, 1.81], "Ni": [1.88, 1.88]}, "next_atom_beyond_those_A": 2.57, "Voronoi_volume_A3": 8.0}, "top_over_its_two_ends_eV": {"r²SCAN": [0.54, 0.38]}, "top_over_the_lowest_form_eV": {"r²SCAN": 0.54}}], "lowest_route_in_any_direction": {"hops_in_a_repeat": 2, "repeat_A": 2.86, "highest_hop": 1, "migration_barrier_eV": {"r²SCAN": 0.54, "PBEsol": 0.51, "RPBE": 0.41}}}], "at_the_interface": [{"defect": "N as an interstitial", "searched": {"PET-MAD": {"starts": 224, "forms": 109, "paths": 724}, "r²SCAN": {"forms": 62, "paths": 51, "further_tops_looked_at": 76}}, "forms": [{"form": "A", "N": {"height_A": -0.32, "neighbours_A": {"Si": [1.7], "Ni": [1.83, 1.83], "Al": [2.1]}, "next_atom_beyond_those_A": 2.54, "Voronoi_volume_A3": 12.0}, "atoms_between_sites": ["Al", "N", "O", "Si"], "host_atoms_well_off_their_sites": 2, "over_the_lowest_form_eV": {"r²SCAN": 0.0}}, {"form": "B", "N": {"height_A": -0.76, "neighbours_A": {"Al": [1.78, 1.79], "Ni": [1.99, 2.0]}, "next_atom_beyond_those_A": 2.53, "Voronoi_volume_A3": 12.1, "Bader_charge_e": -1.96}, "over_the_lowest_form_eV": {"r²SCAN": 0.37}}, {"form": "C", "N": {"height_A": -0.44, "neighbours_A": {"Al": [1.79, 1.85], "Ni": [1.85, 1.9]}, "next_atom_beyond_those_A": 2.86, "Voronoi_volume_A3": 10.3, "Bader_charge_e": -1.86}, "over_the_lowest_form_eV": {"r²SCAN": 0.48}}, {"form": "D", "N": {"height_A": -1.09, "neighbours_A": {"Ni": [1.84, 1.87], "Al": [1.91, 1.93, 2.1]}, "next_atom_beyond_those_A": 2.74, "Voronoi_volume_A3": 10.5}, "atoms_between_sites": ["Al", "N"], "host_atoms_well_off_their_sites": 1, "over_the_lowest_form_eV": {"r²SCAN": 0.48}}, {"form": "E", "N": {"height_A": -1.11, "neighbours_A": {"Ni": [1.84, 1.87], "Al": [1.91, 1.94, 2.09]}, "next_atom_beyond_those_A": 2.72, "Voronoi_volume_A3": 10.4, "Bader_charge_e": -2.06}, "over_the_lowest_form_eV": {"r²SCAN": 0.54}}, {"form": "F", "N": {"height_A": -1.34, "neighbours_A": {"Al": [1.81, 1.83], "Ni": [1.95, 1.97, 1.99]}, "next_atom_beyond_those_A": 2.79, "Voronoi_volume_A3": 8.9, "Bader_charge_e": -1.91}, "over_the_lowest_form_eV": {"r²SCAN": 0.55}}, {"form": "G", "N": {"height_A": -1.33, "neighbours_A": {"Al": [1.81, 1.82], "Ni": [1.95, 1.97, 1.99]}, "next_atom_beyond_those_A": 2.78, "Voronoi_volume_A3": 8.9}, "over_the_lowest_form_eV": {"r²SCAN": 0.58}}, {"form": "H", "N": {"height_A": -1.32, "neighbours_A": {"Ni": [1.8, 1.83, 1.91], "Al": [1.96, 1.97]}, "next_atom_beyond_those_A": 2.79, "Voronoi_volume_A3": 8.8}, "atoms_between_sites": ["Al", "N"], "host_atoms_well_off_their_sites": 1, "over_the_lowest_form_eV": {"r²SCAN": 0.69}}, {"form": "I", "N": {"height_A": -1.13, "neighbours_A": {"Ni": [1.81, 1.88], "Al": [1.93, 2.01, 2.11]}, "next_atom_beyond_those_A": 3.06, "Voronoi_volume_A3": 10.2, "Bader_charge_e": -1.99}, "over_the_lowest_form_eV": {"r²SCAN": 0.72}}, {"form": "J", "N": {"height_A": -1.25, "neighbours_A": {"Ni": [1.84, 1.86], "Al": [1.91, 1.97, 2.0]}, "next_atom_beyond_those_A": 2.69, "Voronoi_volume_A3": 9.1}, "over_the_lowest_form_eV": {"r²SCAN": 0.77}}, {"form": "K", "N": {"height_A": -1.22, "neighbours_A": {"Ni": [1.91, 1.91], "Al": [2.0, 2.01, 2.01]}, "next_atom_beyond_those_A": 2.78, "Voronoi_volume_A3": 10.9}, "atoms_between_sites": ["Al", "N"], "host_atoms_well_off_their_sites": 1, "over_the_lowest_form_eV": {"r²SCAN": 0.81}}, {"form": "L", "N": {"height_A": -0.45, "neighbours_A": {"Al": [1.85, 1.88, 1.89], "Ni": [1.86]}, "next_atom_beyond_those_A": 2.7, "Voronoi_volume_A3": 10.5}, "atoms_between_sites": ["Al", "N"], "host_atoms_well_off_their_sites": 1, "over_the_lowest_form_eV": {"r²SCAN": 0.92}}, {"form": "M", "N": {"height_A": -1.01, "neighbours_A": {"Ni": [1.85, 1.86, 2.03], "Al": [1.96, 1.96, 2.24]}, "next_atom_beyond_those_A": 2.74, "Voronoi_volume_A3": 8.5, "Bader_charge_e": -1.92}, "over_the_lowest_form_eV": {"r²SCAN": 1.11}}, {"form": "N", "N": {"height_A": -1.64, "neighbours_A": {"Al": [1.9, 1.95, 2.01], "Ni": [1.95, 2.09]}, "next_atom_beyond_those_A": 2.54, "Voronoi_volume_A3": 9.6, "Bader_charge_e": -2.12}, "atoms_between_sites": ["Al", "Al", "N", "Ni"], "host_atoms_well_off_their_sites": 3, "over_the_lowest_form_eV": {"r²SCAN": 1.19}}, {"form": "O", "N": {"height_A": -1.83, "neighbours_A": {"Al": [1.86, 1.87, 1.92], "Ni": [1.97, 2.19]}, "next_atom_beyond_those_A": 2.72, "Voronoi_volume_A3": 9.1}, "atoms_between_sites": ["Al", "N"], "host_atoms_well_off_their_sites": 1, "over_the_lowest_form_eV": {"r²SCAN": 1.26}}], "main_hops": [{"hop": 1, "between_forms": ["H", "F"], "atoms_that_move_A": [["N", 2.45]], "N_at_the_top": {"height_A": -1.68, "neighbours_A": {"Ni": [1.85, 2.02], "Al": [1.86, 2.03]}, "next_atom_beyond_those_A": 2.33, "Voronoi_volume_A3": 9.5}, "top_over_its_two_ends_eV": {"r²SCAN": [1.08, 1.22]}, "top_over_the_lowest_form_eV": {"r²SCAN": 1.77}}, {"hop": 2, "between_forms": ["G", "I"], "atoms_that_move_A": [["N", 2.53]], "N_at_the_top": {"height_A": -0.9, "neighbours_A": {"Ni": [1.75, 1.88], "Al": [1.82]}, "next_atom_beyond_those_A": 2.62, "Voronoi_volume_A3": 11.9, "Bader_charge_e": -1.49}, "top_over_its_two_ends_eV": {"r²SCAN": [1.23, 1.09]}, "top_over_the_lowest_form_eV": {"r²SCAN": 1.81}}, {"hop": 3, "between_forms": ["M", "C"], "atoms_that_move_A": [["N", 2.17]], "N_at_the_top": {"height_A": -0.54, "neighbours_A": {"Ni": [1.79, 1.85, 1.88], "Al": [1.8]}, "next_atom_beyond_those_A": 2.68, "Voronoi_volume_A3": 9.8}, "top_over_its_two_ends_eV": {"r²SCAN": [0.7, 1.33]}, "top_over_the_lowest_form_eV": {"r²SCAN": 1.81}}, {"hop": 4, "between_forms": ["I", "C"], "atoms_that_move_A": [["N", 2.16]], "N_at_the_top": {"height_A": -0.29, "neighbours_A": {"Al": [1.92, 2.09, 2.33], "Ni": [1.92, 1.93]}, "next_atom_beyond_those_A": 2.77, "Voronoi_volume_A3": 11.8, "Bader_charge_e": -1.84}, "top_over_its_two_ends_eV": {"r²SCAN": [1.1, 1.34]}, "top_over_the_lowest_form_eV": {"r²SCAN": 1.82}}, {"hop": 5, "between_forms": ["J", "L"], "atoms_that_move_A": [["N", 2.2]], "N_at_the_top": {"height_A": -0.45, "neighbours_A": {"Ni": [1.85, 1.9], "Al": [1.86, 2.0]}, "next_atom_beyond_those_A": 2.53, "Voronoi_volume_A3": 10.4}, "top_over_its_two_ends_eV": {"r²SCAN": [1.1, 0.95]}, "top_over_the_lowest_form_eV": {"r²SCAN": 1.87}}, {"hop": 6, "between_forms": ["E", "B"], "atoms_that_move_A": [["N", 2.5]], "N_at_the_top": {"height_A": -0.54, "neighbours_A": {"Ni": [1.75, 2.05], "Al": [1.82]}, "next_atom_beyond_those_A": 2.47, "Voronoi_volume_A3": 13.9}, "top_over_its_two_ends_eV": {"r²SCAN": [1.35, 1.52]}, "top_over_the_lowest_form_eV": {"r²SCAN": 1.89}}, {"hop": 7, "between_forms": ["K", "O"], "atoms_that_move_A": [["N", 2.56]], "N_at_the_top": {"height_A": -1.71, "neighbours_A": {"Al": [1.95, 1.96, 2.0, 2.21], "Ni": [2.09]}, "next_atom_beyond_those_A": 2.55, "Voronoi_volume_A3": 9.8}, "top_over_its_two_ends_eV": {"r²SCAN": [1.1, 0.65]}, "top_over_the_lowest_form_eV": {"r²SCAN": 1.91}}, {"hop": 8, "between_forms": ["D", "N"], "atoms_that_move_A": [["N", 2.1], ["Al", 1.08], ["Ni", 1.05]], "N_at_the_top": {"height_A": -1.35, "neighbours_A": {"Al": [1.85, 1.95], "Ni": [1.9]}, "next_atom_beyond_those_A": 2.26, "Voronoi_volume_A3": 10.8, "Bader_charge_e": -1.99}, "top_over_its_two_ends_eV": {"r²SCAN": [1.46, 0.75]}, "top_over_the_lowest_form_eV": {"r²SCAN": 1.94}}], "lowest_route_along_[001]": {"hops_in_a_repeat": 9, "repeat_A": {"[001]": 8.59, "[1-10]": 0.0}, "highest_hop": 4, "migration_barrier_eV": {"r²SCAN": 1.82, "PBEsol": 2.01, "RPBE": 1.79}}, "lowest_route_along_[1-10]": {"hops_in_a_repeat": 25, "repeat_A": {"[001]": 0.0, "[1-10]": 20.25}, "highest_hop": 8, "migration_barrier_eV": {"r²SCAN": 1.94, "PBEsol": 2.0, "RPBE": 1.73}}}], "result": {"in the perfect crystal": {"migration_barrier_eV": {"r²SCAN": 0.54, "PBEsol": 0.51, "RPBE": 0.41}}, "along [001]": {"migration_barrier_eV": {"r²SCAN": 1.82, "PBEsol": 2.01, "RPBE": 1.79}}, "along [1-10]": {"migration_barrier_eV": {"r²SCAN": 1.94, "PBEsol": 2.0, "RPBE": 1.73}}, "segregation_energy_eV_negative_if_bound": {"r²SCAN": -2.63, "PBEsol": -2.57, "RPBE": -2.42}, "easiest_top_over_the_lowest_state_in_the_perfect_crystal_eV": {"r²SCAN": -0.81, "PBEsol": -0.57, "RPBE": -0.69}, "easiest_direction_less_the_perfect_crystal_eV": {"r²SCAN": 1.28, "PBEsol": 1.49, "RPBE": 1.32}, "agreement": "The methods agree on the sign. In r²SCAN, PBEsol and RPBE the migration barrier is higher along the interface. They span 0.21 eV, or 14% of the largest.", "with_the_segregation_energy_counted": {"about": "That difference plus the segregation energy is the change in the activation energy of the flux that this defect carries, while it's dilute and in equilibrium with the perfect crystal. A strongly bound one soon fills its sites, and then gains less. Another defect may carry more.", "easiest_direction_less_the_perfect_crystal_eV": {"r²SCAN": -1.35, "PBEsol": -1.08, "RPBE": -1.1}, "agreement": "The methods agree on the sign. In r²SCAN, PBEsol and RPBE that flux has a lower activation energy along the interface. They span 0.27 eV, or 20% of the largest."}, "log10_rates": {"about": "The common logarithm of (kT/h) exp(−E/kT), per second, with that migration barrier as E. The prefactor is assumed, and entropies and correlation are left out, so it may be off by a few powers of ten. It's for a defect that is already there.", "at_100_C": {"easiest direction": {"r²SCAN": -11.7, "PBEsol": -14.1, "RPBE": -10.5, "spread": 3.6}, "perfect crystal": {"r²SCAN": 5.6, "PBEsol": 6.0, "RPBE": 7.4, "spread": 1.8}}, "at_400_C": {"easiest direction": {"r²SCAN": -0.5, "PBEsol": -1.8, "RPBE": 0.2, "spread": 2.0}, "perfect crystal": {"r²SCAN": 9.1, "PBEsol": 9.3, "RPBE": 10.1, "spread": 1.0}}}}, "structures": {"of": "N as an interstitial, at the interface, relaxed in r²SCAN", "cell_A": [[8.5906, 0.0, 0.0], [0.0, 20.2483, 0.0], [-0.2055, -1.1179, 22.9978]], "interface_at_z_A": 11.5, "symbols": "Ni Al Ni Al Ni Al Ni Al Ni Al Ni Al Ni Al Ni Al Ni Al Ni Al Ni Al Ni Al Ni Al Ni Al Ni Al Si Si Si Si Si Si Si Si O O O O O O O O O O O O O O O O Ni Al Ni Al Ni Al Ni Al Ni Al Ni Al Ni Al Ni Al Ni Al Ni Al Ni Al Ni Al Ni Al Ni Al Ni Al Ni Al Ni Al Ni Al Ni Al Ni Al Ni Al Ni Al Ni Al Ni Al Ni Al Ni Al Ni Al Ni Al Ni Al Ni Al Ni Al Ni Al Ni Al Ni Al Ni Al Ni Al Ni Al Ni Al Ni Al Ni Al Ni Al Ni Al Ni Al Ni Al Ni Al Ni Al Ni Al Ni Al Ni Al Ni Al Ni Al Ni Al Ni Al Ni Al Ni Al Ni Al Ni Al Ni Al Ni Al Ni Al Ni Al Ni Al Ni Al Ni Al Ni Al Ni Al Ni Al Ni Al Ni Al Ni Al Ni Al Ni Al Ni Al Ni Al Ni Al O O O O O O O O O O O O O O O O Si Si Si Si Si Si Si Si O O O O O O O O O O O O O O O O Si Si Si Si Si Si Si Si O O O O O O O O O O O O O O O O Si Si Si Si Si Si Si Si O O O O O O O O O O O O O O O O Si Si Si Si Si Si Si Si O O O O O O O O O O O O O O O O Al Ni Al Ni N", "lowest_form_A": [[7.41, 20.07, 0.19], [0.32, 1.73, 0.01], [7.31, 3.6, 0.29], [-0.1, 4.44, 22.55], [7.67, 7.64, 0.39], [0.33, 8.46, 22.94], [7.73, 11.6, 0.33], [0.19, 12.48, 23.0], [7.57, 15.77, 0.08], [0.07, 16.78, 22.88], [1.77, 19.88, 0.2], [2.83, 0.67, 22.97], [2.13, 4.27, 0.26], [3.29, 5.0, 22.6], [1.57, 7.4, 0.3], [2.36, 9.73, 21.54], [1.76, 11.62, 0.53], [2.89, 12.56, 22.99], [1.49, 14.75, 22.98], [3.01, 16.68, 22.89], [4.41, 19.92, 0.24], [5.64, 0.66, 22.92], [4.51, 3.78, 0.38], [6.07, 5.73, 0.18], [3.17, 9.55, 0.44], [5.98, 9.55, 0.02], [4.38, 11.6, 0.14], [5.87, 12.32, 22.56], [4.62, 15.63, 0.08], [5.81, 16.92, 22.61], [6.15, -0.82, 20.42], [6.05, 14.71, 20.44], [5.92, 9.85, 20.38], [5.83, 4.63, 20.53], [1.69, 17.09, 20.41], [1.72, 12.2, 20.11], [1.8, 7.1, 20.4], [1.35, 2.23, 20.61], [6.41, 18.18, 21.43], [6.56, 13.49, 21.38], [6.09, 8.53, 21.29], [6.87, 3.85, 21.57], [2.34, 15.92, 21.35], [2.2, 10.68, 20.13], [2.33, 6.0, 21.45], [1.42, 0.97, 21.67], [5.23, 15.69, 21.45], [5.42, 11.06, 21.35], [4.89, 5.3, 21.72], [5.48, 0.41, 21.19], [1.46, 12.82, 21.64], [1.16, 8.38, 21.2], [1.01, 3.58, 21.42], [0.73, 17.83, 21.5], [7.42, 1.64, 2.02], [0.36, 3.65, 2.04], [7.56, 5.64, 2.06], [0.37, 7.69, 2.27], [7.48, 9.66, 2.06], [0.28, 11.71, 2.32], [7.42, 13.73, 1.92], [0.32, 15.73, 1.97], [7.37, 17.81, 1.77], [0.27, 19.82, 2.05], [1.72, 1.55, 2.07], [3.12, 3.58, 2.26], [1.77, 5.7, 2.18], [3.2, 7.73, 2.06], [1.68, 9.71, 2.31], [3.27, 11.68, 2.25], [1.76, 13.7, 2.09], [3.17, 15.74, 1.94], [1.74, 17.77, 1.91], [3.13, 19.81, 2.13], [4.57, 1.6, 2.09], [6.0, 3.65, 2.2], [4.49, 5.67, 2.06], [6.01, 7.64, 2.08], [4.72, 9.7, 2.19], [6.04, 11.7, 2.06], [4.69, 13.73, 1.82], [6.06, 15.76, 1.97], [4.66, 17.79, 1.84], [6.0, 19.86, 2.07], [7.49, 3.61, 4.12], [0.32, 5.63, 4.14], [7.44, 7.63, 4.1], [0.28, 9.69, 4.22], [7.42, 11.74, 4.22], [0.29, 13.74, 4.1], [7.45, 15.74, 4.0], [0.26, 17.76, 3.92], [7.45, 19.8, 4.08], [0.28, 1.58, 4.11], [1.68, 3.6, 4.19], [3.16, 5.63, 4.17], [1.79, 7.67, 4.17], [3.21, 9.68, 4.2], [1.77, 11.71, 4.23], [3.21, 13.74, 4.07], [1.75, 15.74, 3.95], [3.19, 17.77, 3.95], [1.68, 19.8, 4.09], [3.14, 1.57, 4.15], [4.59, 3.6, 4.18], [6.03, 5.62, 4.11], [4.61, 7.64, 4.08], [6.06, 9.68, 4.16], [4.66, 11.7, 4.21], [6.02, 13.74, 4.04], [4.62, 15.76, 3.97], [6.03, 17.78, 3.96], [4.61, 19.8, 4.09], [6.04, 1.58, 4.13], [7.48, 5.64, 6.14], [0.3, 7.67, 6.16], [7.45, 9.7, 6.2], [0.29, 11.71, 6.24], [7.45, 13.74, 6.15], [0.34, 15.73, 6.03], [7.46, 17.76, 5.99], [0.29, 19.8, 6.13], [7.48, 1.56, 6.21], [0.3, 3.61, 6.22], [1.7, 5.65, 6.18], [3.19, 7.64, 6.15], [1.74, 9.7, 6.22], [3.2, 11.7, 6.21], [1.75, 13.7, 6.14], [3.13, 15.74, 6.02], [1.7, 17.78, 5.88], [3.13, 19.81, 6.09], [1.68, 1.58, 6.21], [3.12, 3.6, 6.18], [4.62, 5.59, 6.16], [6.03, 7.64, 6.13], [4.63, 9.66, 6.22], [6.04, 11.72, 6.24], [4.6, 13.73, 6.13], [6.02, 15.76, 6.05], [4.59, 17.79, 6.02], [6.04, 19.79, 6.12], [4.61, 1.59, 6.17], [6.07, 3.58, 6.19], [7.43, 7.65, 8.14], [0.28, 9.67, 8.2], [7.37, 11.75, 8.34], [0.32, 13.69, 8.16], [7.58, 15.75, 8.01], [0.35, 17.74, 7.93], [7.49, 19.76, 8.17], [0.28, 1.55, 8.28], [7.55, 3.57, 8.3], [0.28, 5.66, 8.23], [1.78, 7.66, 8.13], [3.18, 9.65, 8.18], [1.79, 11.7, 8.26], [3.21, 13.7, 8.17], [1.74, 15.65, 8.26], [3.05, 17.76, 7.92], [1.74, 19.82, 8.26], [3.16, 1.56, 8.14], [1.72, 3.6, 8.3], [3.16, 5.61, 8.14], [4.6, 7.62, 8.15], [6.06, 9.67, 8.18], [4.62, 11.68, 8.26], [5.96, 13.82, 8.21], [4.47, 15.77, 8.01], [6.04, 17.73, 8.07], [4.53, 19.76, 8.08], [6.06, 1.49, 8.2], [4.55, 3.57, 8.15], [6.08, 5.6, 8.11], [7.45, 9.54, 10.11], [0.28, 11.69, 10.33], [7.43, 13.66, 10.02], [0.32, 15.7, 10.36], [7.64, 17.81, 9.85], [0.25, -0.42, 10.38], [7.38, 1.61, 10.24], [0.4, 3.56, 10.63], [0.33, 7.59, 10.06], [0.9, 8.03, 12.22], [1.7, 9.66, 10.05], [3.23, 11.56, 10.33], [1.78, 13.6, 10.08], [3.29, 15.74, 10.29], [1.67, 17.76, 9.93], [3.27, -0.53, 10.61], [1.84, 1.57, 10.07], [3.25, 3.63, 10.5], [1.78, 5.61, 10.02], [3.11, 7.64, 10.43], [4.65, 9.59, 10.02], [6.0, 11.66, 10.58], [6.0, 15.81, 9.91], [5.94, 17.64, 11.61], [5.92, 19.66, 10.15], [5.52, 0.74, 12.2], [4.58, 1.53, 10.03], [5.97, 3.57, 10.09], [4.65, 5.66, 9.96], [6.06, 7.62, 10.23], [4.62, 17.26, 12.7], [4.52, 12.29, 11.62], [4.99, 6.88, 13.12], [4.54, 1.76, 13.19], [0.66, 15.85, 12.23], [0.41, 9.41, 13.13], [0.64, 4.18, 12.32], [0.25, -0.54, 12.25], [7.31, 17.26, 12.74], [7.58, 11.21, 11.68], [7.06, 5.58, 12.29], [7.16, 1.38, 12.52], [3.08, 14.44, 11.54], [2.73, 7.94, 12.3], [3.63, 4.13, 12.26], [3.14, 19.47, 12.38], [7.68, 15.63, 12.65], [8.06, 10.68, 13.2], [8.34, 5.18, 13.18], [8.33, 0.6, 13.32], [3.79, 13.42, 12.61], [3.79, 7.8, 13.55], [4.02, 3.19, 13.53], [4.0, 18.56, 13.38], [5.37, 19.57, 13.65], [4.8, 14.24, 13.56], [4.32, 9.23, 14.07], [5.27, 4.23, 13.96], [1.09, 17.85, 13.89], [0.24, 11.93, 13.89], [0.6, 6.6, 13.69], [0.86, 1.64, 13.85], [7.3, 14.87, 14.01], [6.7, 10.34, 13.97], [7.78, 4.59, 14.6], [7.7, -0.12, 14.65], [2.76, 12.57, 13.54], [2.98, 7.08, 14.75], [2.92, 3.08, 14.7], [3.43, 18.17, 14.84], [6.21, -0.59, 15.08], [5.88, 14.49, 14.74], [5.65, 9.6, 14.92], [6.31, 4.39, 15.24], [1.94, 17.57, 15.17], [1.64, 12.18, 14.67], [1.44, 6.91, 15.16], [1.72, 2.07, 15.15], [6.21, 18.23, 15.77], [6.06, 13.11, 15.54], [6.28, 8.25, 15.57], [6.22, 3.04, 16.08], [1.91, 16.01, 15.58], [1.96, 10.81, 15.49], [1.36, 5.64, 16.12], [2.22, 0.7, 15.84], [5.48, 15.68, 15.76], [5.27, 10.62, 16.1], [5.84, 5.66, 16.09], [5.48, 0.51, 16.0], [1.52, 13.4, 15.72], [0.97, 8.3, 15.82], [0.94, 2.96, 16.26], [1.37, 18.43, 16.42], [5.75, 16.98, 16.69], [5.67, 12.06, 16.7], [6.06, 7.14, 16.72], [5.68, 1.79, 16.95], [1.64, 14.77, 16.57], [1.53, 9.66, 16.56], [1.21, 4.33, 17.08], [1.79, -0.37, 16.97], [4.38, 17.31, 17.5], [4.36, 12.55, 17.49], [4.76, 7.5, 17.61], [4.27, 2.21, 17.62], [0.25, 14.91, 17.41], [0.35, 10.21, 17.51], [-0.13, 4.61, 17.95], [0.51, 0.2, 17.74], [7.0, 16.74, 17.7], [6.94, 11.93, 17.67], [7.4, 7.06, 17.63], [6.75, 1.43, 18.08], [2.92, 14.72, 17.56], [2.83, 9.27, 17.43], [2.56, 4.19, 18.0], [3.08, -0.59, 17.91], [8.14, 15.91, 18.48], [8.05, 11.13, 18.51], [7.96, 5.97, 18.69], [8.04, 0.78, 18.79], [3.82, 13.73, 18.45], [3.86, 8.55, 18.44], [3.6, 3.16, 18.73], [3.88, 18.43, 18.58], [5.26, 19.0, 19.16], [5.08, 14.42, 19.17], [4.81, 9.6, 19.2], [4.83, 3.89, 19.51], [0.78, 16.75, 19.12], [0.37, 12.27, 19.23], [0.66, 6.55, 19.43], [0.14, 2.0, 19.58], [7.42, 15.25, 19.77], [7.33, 10.22, 19.63], [6.74, 5.65, 19.7], [7.6, -0.38, 19.81], [2.88, 13.15, 19.6], [3.04, 7.7, 19.56], [2.76, 2.32, 19.82], [2.96, 17.88, 19.79], [5.26, 5.39, 12.29], [4.42, 17.73, 9.76], [0.48, 17.83, 12.3], [7.39, 5.56, 10.15], [7.08, 15.05, 11.18]], "top_of_the_easiest_route_A": [[7.41, 20.07, 0.19], [0.32, 1.73, 0.01], [7.31, 3.6, 0.29], [-0.1, 4.44, 22.55], [7.67, 7.64, 0.39], [0.33, 8.46, 22.94], [7.73, 11.6, 0.33], [0.19, 12.48, 23.0], [7.57, 15.77, 0.08], [0.07, 16.78, 22.88], [1.77, 19.88, 0.2], [2.83, 0.67, 22.97], [2.13, 4.27, 0.26], [3.29, 5.0, 22.6], [1.57, 7.4, 0.3], [2.36, 9.73, 21.54], [1.76, 11.62, 0.53], [2.89, 12.56, 22.99], [1.49, 14.75, 22.98], [3.01, 16.68, 22.89], [4.41, 19.92, 0.24], [5.64, 0.66, 22.92], [4.51, 3.78, 0.38], [6.07, 5.73, 0.18], [3.17, 9.55, 0.44], [5.98, 9.55, 0.02], [4.38, 11.6, 0.14], [5.87, 12.32, 22.56], [4.62, 15.63, 0.08], [5.81, 16.92, 22.61], [6.15, -0.82, 20.42], [6.05, 14.71, 20.44], [5.92, 9.85, 20.38], [5.83, 4.63, 20.53], [1.69, 17.09, 20.41], [1.72, 12.2, 20.11], [1.8, 7.1, 20.4], [1.35, 2.23, 20.61], [6.41, 18.18, 21.43], [6.56, 13.49, 21.38], [6.09, 8.53, 21.29], [6.87, 3.85, 21.57], [2.34, 15.92, 21.35], [2.2, 10.68, 20.13], [2.33, 6.0, 21.45], [1.42, 0.97, 21.67], [5.23, 15.69, 21.45], [5.42, 11.06, 21.35], [4.89, 5.3, 21.72], [5.48, 0.41, 21.19], [1.46, 12.82, 21.64], [1.16, 8.38, 21.2], [1.01, 3.58, 21.42], [0.73, 17.83, 21.5], [7.43, 1.65, 2.01], [0.37, 3.65, 2.03], [7.56, 5.65, 2.07], [0.38, 7.69, 2.27], [7.48, 9.66, 2.06], [0.29, 11.71, 2.32], [7.43, 13.73, 1.92], [0.33, 15.73, 1.97], [7.38, 17.81, 1.77], [0.27, 19.82, 2.05], [1.73, 1.55, 2.06], [3.12, 3.59, 2.25], [1.78, 5.7, 2.18], [3.21, 7.73, 2.05], [1.69, 9.72, 2.31], [3.27, 11.68, 2.25], [1.76, 13.7, 2.1], [3.18, 15.74, 1.94], [1.74, 17.77, 1.9], [3.13, 19.81, 2.12], [4.58, 1.6, 2.08], [6.01, 3.66, 2.2], [4.51, 5.67, 2.07], [6.02, 7.65, 2.09], [4.73, 9.7, 2.19], [6.05, 11.71, 2.07], [4.7, 13.73, 1.82], [6.06, 15.76, 1.98], [4.67, 17.79, 1.83], [6.01, 19.86, 2.07], [7.51, 3.61, 4.11], [0.33, 5.64, 4.14], [7.45, 7.64, 4.11], [0.3, 9.69, 4.22], [7.43, 11.73, 4.22], [0.3, 13.74, 4.11], [7.46, 15.74, 4.0], [0.28, 17.76, 3.92], [7.47, 19.81, 4.08], [0.3, 1.58, 4.09], [1.7, 3.61, 4.18], [3.18, 5.64, 4.16], [1.81, 7.67, 4.17], [3.22, 9.69, 4.2], [1.78, 11.71, 4.24], [3.23, 13.74, 4.08], [1.76, 15.74, 3.96], [3.2, 17.76, 3.94], [1.7, 19.8, 4.08], [3.15, 1.57, 4.14], [4.61, 3.6, 4.17], [6.05, 5.63, 4.11], [4.62, 7.64, 4.08], [6.07, 9.68, 4.16], [4.67, 11.7, 4.21], [6.04, 13.74, 4.05], [4.63, 15.76, 3.98], [6.05, 17.78, 3.96], [4.61, 19.8, 4.08], [6.05, 1.59, 4.11], [7.52, 5.64, 6.14], [0.32, 7.67, 6.16], [7.47, 9.68, 6.18], [0.3, 11.71, 6.24], [7.47, 13.74, 6.17], [0.36, 15.73, 6.04], [7.5, 17.75, 5.99], [0.32, 19.79, 6.12], [7.53, 1.57, 6.16], [0.34, 3.62, 6.22], [1.73, 5.66, 6.17], [3.21, 7.65, 6.15], [1.76, 9.7, 6.22], [3.22, 11.7, 6.22], [1.77, 13.7, 6.15], [3.15, 15.74, 6.03], [1.74, 17.77, 5.87], [3.15, 19.81, 6.09], [1.71, 1.57, 6.18], [3.14, 3.6, 6.17], [4.63, 5.59, 6.15], [6.05, 7.64, 6.14], [4.65, 9.67, 6.22], [6.06, 11.73, 6.24], [4.62, 13.73, 6.15], [6.04, 15.75, 6.05], [4.59, 17.78, 5.99], [6.05, 19.8, 6.09], [4.62, 1.6, 6.15], [6.1, 3.59, 6.18], [7.46, 7.65, 8.14], [0.3, 9.68, 8.2], [7.4, 11.75, 8.35], [0.37, 13.71, 8.16], [7.6, 15.75, 8.03], [0.37, 17.75, 7.95], [7.51, 19.76, 8.14], [0.33, 1.56, 8.26], [7.61, 3.61, 8.27], [0.32, 5.68, 8.24], [1.81, 7.67, 8.13], [3.2, 9.67, 8.19], [1.8, 11.71, 8.26], [3.23, 13.71, 8.2], [1.79, 15.69, 8.28], [3.09, 17.79, 7.94], [1.76, 19.82, 8.27], [3.16, 1.57, 8.13], [1.77, 3.6, 8.35], [3.18, 5.62, 8.12], [4.61, 7.64, 8.15], [6.08, 9.68, 8.18], [4.64, 11.68, 8.27], [5.97, 13.82, 8.23], [4.49, 15.79, 8.03], [6.04, 17.75, 7.98], [4.56, 19.79, 8.08], [6.15, 1.52, 8.1], [4.56, 3.6, 8.13], [6.1, 5.62, 8.11], [7.48, 9.56, 10.1], [0.3, 11.73, 10.33], [7.49, 13.8, 9.95], [0.26, 15.82, 10.32], [7.5, 17.79, 9.8], [0.16, -0.44, 10.32], [7.43, 1.64, 10.2], [0.41, 3.6, 10.62], [0.37, 7.6, 10.06], [0.92, 8.05, 12.21], [1.72, 9.7, 10.05], [3.26, 11.6, 10.35], [1.8, 13.63, 10.1], [3.31, 15.78, 10.34], [1.69, 17.77, 9.95], [3.27, -0.56, 10.61], [1.8, 1.54, 10.19], [3.31, 3.5, 10.56], [1.86, 5.59, 10.04], [3.13, 7.66, 10.43], [4.68, 9.63, 10.02], [6.04, 11.71, 10.57], [6.06, 15.83, 9.84], [5.97, 17.47, 11.66], [5.94, 19.67, 10.15], [5.27, 0.94, 12.12], [4.79, 1.64, 9.92], [6.04, 3.64, 10.04], [4.65, 5.67, 9.97], [6.07, 7.64, 10.22], [4.64, 17.08, 12.76], [4.56, 12.32, 11.63], [5.0, 6.92, 13.1], [4.81, 1.85, 13.52], [0.16, 15.28, 12.02], [0.43, 9.43, 13.11], [0.65, 4.19, 12.32], [0.31, -0.48, 12.29], [7.25, 17.36, 12.84], [7.62, 11.3, 11.7], [7.05, 5.55, 12.31], [7.06, 1.28, 12.33], [3.14, 14.51, 11.64], [2.74, 7.98, 12.3], [3.74, 4.04, 12.26], [2.85, 19.03, 12.54], [8.17, 16.12, 13.23], [8.12, 10.73, 13.19], [8.33, 5.18, 13.19], [8.18, 0.62, 13.27], [3.92, 13.48, 12.65], [3.81, 7.85, 13.54], [4.06, 3.21, 13.63], [3.97, 18.32, 13.47], [5.09, 19.5, 13.75], [5.1, 14.25, 13.48], [4.38, 9.28, 14.04], [5.18, 4.37, 14.09], [0.95, 17.16, 13.69], [0.37, 11.96, 13.84], [0.6, 6.6, 13.7], [0.63, 1.7, 13.89], [7.52, 15.16, 14.34], [6.77, 10.41, 13.99], [7.77, 4.58, 14.6], [7.51, -0.14, 14.54], [2.92, 12.7, 13.69], [2.99, 7.14, 14.74], [2.8, 3.08, 14.62], [3.25, 17.84, 14.84], [6.06, -0.6, 15.08], [6.05, 14.56, 14.77], [5.7, 9.65, 14.91], [6.31, 4.43, 15.29], [1.75, 17.35, 15.15], [1.74, 12.17, 14.69], [1.46, 6.92, 15.15], [1.61, 2.09, 15.12], [6.11, 18.22, 15.8], [6.22, 13.16, 15.55], [6.31, 8.3, 15.59], [6.2, 3.06, 16.11], [1.63, 15.9, 15.75], [2.02, 10.76, 15.45], [1.4, 5.63, 16.1], [2.14, 0.69, 15.74], [5.42, 15.66, 15.79], [5.29, 10.69, 16.06], [5.92, 5.71, 16.17], [5.44, 0.5, 16.06], [1.5, 13.28, 15.84], [0.96, 8.3, 15.84], [0.91, 2.97, 16.29], [1.09, 18.49, 16.05], [5.75, 16.94, 16.73], [5.72, 12.12, 16.68], [6.09, 7.2, 16.75], [5.66, 1.8, 16.97], [1.54, 14.62, 16.72], [1.54, 9.66, 16.55], [1.2, 4.35, 17.08], [1.68, -0.43, 16.81], [4.42, 17.22, 17.61], [4.38, 12.64, 17.4], [4.77, 7.53, 17.6], [4.24, 2.2, 17.64], [0.18, 14.73, 17.59], [0.34, 10.25, 17.48], [-0.15, 4.66, 17.92], [0.45, 0.13, 17.68], [7.07, 16.71, 17.64], [6.92, 11.95, 17.72], [7.41, 7.15, 17.69], [6.75, 1.46, 18.09], [2.87, 14.72, 17.64], [2.82, 9.28, 17.45], [2.54, 4.19, 18.01], [2.96, -0.82, 17.7], [8.14, 15.89, 18.53], [8.05, 11.13, 18.52], [7.95, 6.0, 18.69], [8.04, 0.77, 18.76], [3.84, 13.73, 18.45], [3.86, 8.57, 18.45], [3.59, 3.18, 18.74], [3.86, 18.4, 18.58], [5.19, 19.09, 19.16], [5.11, 14.42, 19.16], [4.81, 9.62, 19.21], [4.83, 3.9, 19.5], [0.8, 16.74, 19.09], [0.38, 12.27, 19.23], [0.66, 6.54, 19.44], [0.19, 1.96, 19.54], [7.41, 15.34, 19.84], [7.33, 10.21, 19.63], [6.74, 5.65, 19.7], [7.59, -0.4, 19.77], [2.93, 13.1, 19.6], [3.05, 7.7, 19.56], [2.77, 2.32, 19.84], [2.95, 17.92, 19.82], [5.24, 5.41, 12.3], [4.52, 17.77, 9.78], [1.27, 18.26, 12.18], [7.42, 5.62, 10.14], [3.41, 1.26, 11.2]]}, "notes_on_the_results": {"doubts": ["For N as an interstitial, at the interface: its lowest form also has Al, O and Si of the clean cell over 0.7 Å from any site, as when the guest pushes an atom aside or takes its place, or the other material flexes. The relaxed hops of its routes don't pass that form, so its barriers assume equilibrium between the forms, and leaving it may take more."]}, "run_times": ["search for forms and paths on the learned potential PET-MAD, 3 runs (321 atoms): 152 to 31,901 s each on 16 vCPUs (AMD EPYC, AMD EPYC 9755).", "r²SCAN relaxations of forms, paths and saddles in the DFT code, 133 runs (321 atoms): 183 to 7,156 s each on 16 vCPUs (AMD EPYC, AMD EPYC 9755, Intel Xeon, Intel Xeon 6975P-C, Intel Xeon Platinum 8259CL, Intel Xeon Platinum 8488C).", "search for forms and paths on the learned potential PET-MAD, 27 runs (129 to 321 atoms): 3 to 10,276 s each on 8 vCPUs (AMD EPYC, AMD EPYC 9755, Intel Xeon).", "r²SCAN relaxations of forms, paths and saddles in the DFT code, 33 runs (321 atoms): 1 to 228 s each on one H100.", "force constants on the learned potential PET-MAD, from which DFT's optimiser starts, 20 runs (321 atoms): 119 to 271 s each on 8 vCPUs (AMD EPYC 9755).", "r²SCAN single point, with a search for lower electronic states, in the DFT code, 23 runs (321 atoms): 94 to 122 s each on one H100.", "PBEsol stresses of the perfect crystal, for its lattice, in the DFT code (2 atoms): 5 s on 16 vCPUs (AMD EPYC).", "PBEsol single point, with a search for lower electronic states, in the DFT code, 7 runs (129 to 321 atoms): 29 to 46 s each on one H100.", "RPBE stresses of the perfect crystal, for its lattice, in the DFT code (2 atoms): 7 s on 16 vCPUs (AMD EPYC).", "RPBE single point, with a search for lower electronic states, in the DFT code, 7 runs (129 to 321 atoms): 22 to 46 s each on one H100.", "r²SCAN single point, with a search for lower electronic states, in the DFT code, 2 runs (128 to 320 atoms): 32 to 96 s each on one H200.", "PBEsol single point, with a search for lower electronic states, in the DFT code, 2 runs (128 to 320 atoms): 19 to 37 s each on one H200.", "RPBE single point, with a search for lower electronic states, in the DFT code, 2 runs (128 to 320 atoms): 20 to 40 s each on one H200.", "r²SCAN relaxations of forms, paths and saddles in the DFT code, 3 runs (129 atoms): 241 to 401 s each on 8 vCPUs (AMD EPYC, Intel Xeon).", "r²SCAN single point, with a search for lower electronic states, in the DFT code, 3 runs (129 atoms): 297 to 500 s each on 16 vCPUs (AMD EPYC, Intel Xeon)."]}